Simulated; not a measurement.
{"material": "Nb3Ga", "space_group": "Pm-3n (223)", "method": "Plane-wave PAW DFT in our DFT code, on a perfect, fully ordered crystal, which may really be disordered, or stable only at another pressure or temperature. The main method, r²SCAN, relaxed it at 0 K within its space group, and searched its primitive cell for a lower electronic or magnetic state. Its Fermi surface is in r²SCAN, PBEsol, LAK (the meta-GGA of Lebeda, Aschebrock and Kümmel), HSE06 and r²SCAN with spin–orbit coupling, all from that structure and any moments, with no further search. Spin–orbit coupling is left out unless it's named. The interpolated bands were cut into sheets at a row of energies, for a thermal mean at 295 K, and Chambers's formula was summed over the electrons' semiclassical orbits on them, without magnetic breakdown. Except in any section on phonons, the scattering isn't calculated. Every state is assumed to have either the same mean free path λ or the same relaxation time, whose size then cancels from the weak-field Hall coefficient. In r²SCAN, PBEsol, LAK, HSE06 and r²SCAN with spin–orbit coupling the sheets are the program's coarser ones, since the run with the usual ones failed. The Hall tensors for assumed scattering in r²SCAN, PBEsol, LAK, HSE06 and r²SCAN with spin–orbit coupling, at 295 K, and any bands' parts of them, come instead from further runs, in which our own code summed the weak-field limit of Chambers's formula over the sheets' triangles, with no orbits. Those sheets were cut at the usual accuracy, though in PBEsol, LAK and r²SCAN with spin–orbit coupling without the program's optional refinement.", "definitions": "The Hall tensor R is that of E = (R B) × J, and is negative for electrons. Its mean is a third of its trace. The Hall density is 1/|eR|, from that mean, and counts the carriers only for a single round pocket. ρλ is the resistivity times an equal path, and its mean is that of the mean conductivity. The Hall mobility is the size of the mean R over the mean resistivity, so in an anisotropic metal it mixes directions. It's left out where the anisotropy is extreme, or puts it above the mobility for every choice of axes. The ballistic conductance is per area of the named plane. x lies along a, y in the plane of a and b, and z at right angles to both.", "tests": "Our tests, as shares of a Hall tensor's largest component (or of 0.5e-10 m³/C, if that is more), for assumed scattering: in the main method, finer meshes and sheets moved about 4,000 metals' tensors at 0 K by a median 0.3%, about one in 100 by over 10%, and the worst by 56%. Our own sum over the triangles stands in for the orbits where the usual sheets failed, where ρλ differs over tenfold between directions, or where the tensors at 0 and 295 K lie very far apart. In PBEsol, VASP with BoltzTraP2 repeated 131 cells of up to 8 atoms within a median 2.5% for equal paths and 5% for equal times, though a tenth were over about 20% off, and the worst 73%. The finer settings moved the mean transverse magnetoresistance at 100 T nm by a median 0.3% of itself and up to 20%, where it's over 0.001%. HSE06's k-mesh is twice as coarse as the others', and neither it nor the phonons' meshes were tested.", "lab_check": "Our Hall coefficients missed their lab check, which was fixed beforehand for equal paths. In 15 nonmagnetic compounds at room temperature, two of them silicides and none an aluminide, the main method's differed from the measured ones by a median 59%, with one sign wrong, and 5 of 14 elements' signs were wrong too. For equal times the compounds' differed by 57%, with no sign wrong. With the phonons' own scattering they differed by 39%, with no sign wrong, in the 14 that gave a value. Most of the measurements are of films or were read off figures, and three doubtful ones were left out. Other studies of three of our worst misses, which we looked for only afterwards, differ from those used by up to tenfold and lie nearer to ours, so these figures may overstate our errors up to twofold.", "series": ["The Ga–Nb system: Hall coefficients", "Crystals in Pm-3n with 6 Nb and 2 X in the primitive cell: Hall coefficients"], "doubts": ["Some of these results are doubtful; see the notes after them."], "with_the_phonons'_scattering": {"method": "The linearised Boltzmann equation was solved at 295 K, at each functional's own 0 K lattice and without spin–orbit coupling, with harmonic phonons and their couplings from density-functional perturbation theory. It leaves out thermal expansion, anharmonicity, defects and all other scattering. The mean free path is ρλ over the resistivity, averaged over three axes.", "no_result": {"r²SCAN": "Its harmonic phonons have imaginary modes, of up to 9.9i meV, beside which the scattering has no converged value."}}, "Hall_coefficient_at_295_K_for_assumed_scattering_1e-10_m3_C": {"r²SCAN": {"equal_mean_free_paths": -0.947, "equal_relaxation_times": 0.722}, "PBEsol": {"equal_mean_free_paths": -1.03, "equal_relaxation_times": 0.4}, "LAK": {"equal_mean_free_paths": -0.849, "equal_relaxation_times": 0.943}, "HSE06": {"equal_mean_free_paths": -0.673, "equal_relaxation_times": 0.754}, "r²SCAN with spin–orbit coupling": {"equal_mean_free_paths": -0.92, "equal_relaxation_times": 0.825}}, "its_mean_for_equal_paths": {"sign": "All 5 methods with a value have it negative, though they share that assumption.", "range_across_methods_1e-10_m3_C": 0.357, "as_percent_of_their_mean_size": 40.0, "equal_times_give_the_opposite_sign_in": ["r²SCAN", "PBEsol", "LAK", "HSE06", "r²SCAN with spin–orbit coupling"]}, "by_band_in_r²SCAN_for_equal_paths": {"about": "The bands near the Fermi level, upwards in energy, but for those with next to no part. Two that a screw axis sticks together on a face of the zone count as one.", "bands": [{"percent_of_the_conductivity": 4.2, "part_of_the_mean_Hall_coefficient_1e-10_m3_C": 0.372}, {"percent_of_the_conductivity": 9.2, "part_of_the_mean_Hall_coefficient_1e-10_m3_C": 0.533}, {"percent_of_the_conductivity": 12.1, "part_of_the_mean_Hall_coefficient_1e-10_m3_C": 0.363}, {"percent_of_the_conductivity": 20.2, "part_of_the_mean_Hall_coefficient_1e-10_m3_C": 0.127}, {"percent_of_the_conductivity": 38.5, "part_of_the_mean_Hall_coefficient_1e-10_m3_C": -1.14}, {"percent_of_the_conductivity": 15.8, "part_of_the_mean_Hall_coefficient_1e-10_m3_C": -1.2}]}, "magnetoresistance": {"about": "The rise of the resistivity in a field, in % and to no finer than 0.001, for equal paths. It depends only on the field times the path. A mean is over fields and currents along x, y and z. These values have no lab check.", "transverse_mean": {"r²SCAN": {"100 T nm": 3.3, "1000 T nm": 70.0}, "PBEsol": {"100 T nm": 3.5, "1000 T nm": 73.0}, "LAK": {"100 T nm": 3.1, "1000 T nm": 66.0}, "HSE06": {"100 T nm": 3.1, "1000 T nm": 65.0}, "r²SCAN with spin–orbit coupling": {"100 T nm": 2.7, "1000 T nm": 67.0}}, "longitudinal_mean": {"r²SCAN": {"100 T nm": 1.1, "1000 T nm": 11.0}, "PBEsol": {"100 T nm": 1.2, "1000 T nm": 12.0}, "LAK": {"100 T nm": 1.2, "1000 T nm": 11.0}, "HSE06": {"100 T nm": 1.1, "1000 T nm": 10.0}, "r²SCAN with spin–orbit coupling": {"100 T nm": 0.79, "1000 T nm": 9.8}}}, "Fermi_surface": {"r²SCAN": {"rho_lambda_1e-16_ohm_m2": 7.51, "mean_speed_1e5_m_s": 3.27, "ballistic_conductance_1e15_S_m2": {"(001)": 0.941, "(110)": 1.0, "(111)": 1.03}}, "PBEsol": {"rho_lambda_1e-16_ohm_m2": 7.38, "mean_speed_1e5_m_s": 3.03, "ballistic_conductance_1e15_S_m2": {"(001)": 0.96, "(110)": 1.02, "(111)": 1.05}}, "LAK": {"rho_lambda_1e-16_ohm_m2": 7.61, "mean_speed_1e5_m_s": 3.35, "ballistic_conductance_1e15_S_m2": {"(001)": 0.934, "(110)": 0.992, "(111)": 1.02}}, "HSE06": {"rho_lambda_1e-16_ohm_m2": 7.77, "mean_speed_1e5_m_s": 3.92, "ballistic_conductance_1e15_S_m2": {"(001)": 0.908, "(110)": 0.971, "(111)": 0.996}}, "r²SCAN with spin–orbit coupling": {"rho_lambda_1e-16_ohm_m2": 7.73, "mean_speed_1e5_m_s": 3.18, "ballistic_conductance_1e15_S_m2": {"(001)": 0.917, "(110)": 0.976, "(111)": 1.0}}}, "at_0_K": {"Hall_coefficient_1e-10_m3_C": {"r²SCAN": {"equal_mean_free_paths": -0.933, "equal_relaxation_times": 0.784}}, "largest_change_of_a_component_with_finer_meshes_and_sheets_in_r²SCAN": {"equal_mean_free_paths": {"1e-10_m3_C": 0.002, "percent_of_the_largest_component": 0.3}, "equal_relaxation_times": {"1e-10_m3_C": 0.004, "percent_of_the_largest_component": 0.6}}}, "copper_calculated_likewise": {"Hall_coefficient_at_295_K_1e-10_m3_C": {"with_the_phonons'_scattering": {"r²SCAN": -0.399, "PBEsol": -0.389, "RPBE": -0.477}, "equal_mean_free_paths": {"r²SCAN": -0.357, "PBEsol": -0.358, "LAK": -0.35, "HSE06": -0.375}, "equal_relaxation_times": {"r²SCAN": -0.452, "PBEsol": -0.453, "LAK": -0.444, "HSE06": -0.472}}, "transverse_magnetoresistance_at_100_T_nm_percent": {"r²SCAN": 0.027, "PBEsol": 0.027, "LAK": 0.027, "HSE06": 0.028}}, "structure_in_r²SCAN": {"conventional_cell": {"lengths_A": [5.1624, 5.1624, 5.1624], "angles_deg": [90.0, 90.0, 90.0]}, "primitive_vectors_A": [[5.1624, 0.0, 0.0], [0.0, 5.1624, 0.0], [0.0, 0.0, 5.1624]], "fractional_sites": [["Nb", 0.25, 0.0, 0.5], ["Nb", 0.75, 0.0, 0.5], ["Nb", 0.5, 0.25, 0.0], ["Nb", 0.5, 0.75, 0.0], ["Nb", 0.0, 0.5, 0.25], ["Nb", 0.0, 0.5, 0.75], ["Ga", 0.0, 0.0, 0.0], ["Ga", 0.5, 0.5, 0.5]]}, "notes_on_the_results": {"doubts": ["In HSE06 the program warned of a possible lower state, with a gap or unpaired spins, though true metals can get that warning too. None was searched for.", "Its lattice has imaginary harmonic phonons at 295 K in r²SCAN, of up to 9.9i meV. Whether the real crystal keeps this structure wasn't calculated. In r²SCAN the program warned that its phonons hadn't converged with their meshes.", "The mean Hall coefficient's sign depends on the scattering: r²SCAN's for equal paths is the opposite of that for equal times, and so may be wrong."]}, "run_times": ["r²SCAN relaxation of the crystal, with a search for lower electronic states, in our DFT code (8 atoms): 76 s on 32 vCPUs (AMD EPYC 9755).", "r²SCAN Fermi sheets at 295 K, with their orbits in a magnetic field, in our DFT code, in which at least one calculation stopped for want of memory: 22 s on 16 vCPUs (Intel Xeon).", "r²SCAN Fermi sheets at 295 K, with their orbits in a magnetic field, in our DFT code (8 atoms): 111 s on 16 vCPUs (Intel Xeon).", "r²SCAN Fermi sheets at 0 K, with their orbits in a magnetic field, in our DFT code, 2 runs (8 atoms): 27 to 28 s each on 16 vCPUs (AMD EPYC, AMD EPYC 9R45).", "PBEsol Fermi sheets at 295 K, with their orbits in a magnetic field, in our DFT code, in which at least one calculation stopped for want of memory: 18 s on 16 vCPUs (AMD EPYC).", "PBEsol Fermi sheets at 295 K, with their orbits in a magnetic field, in our DFT code (8 atoms): 39 s on 16 vCPUs (AMD EPYC).", "LAK Fermi sheets at 295 K, with their orbits in a magnetic field, in our DFT code, in which at least one calculation stopped for want of memory: 31 s on 16 vCPUs (Intel Xeon).", "LAK Fermi sheets at 295 K, with their orbits in a magnetic field, in our DFT code (8 atoms): 47 s on 16 vCPUs (AMD EPYC).", "HSE06 Fermi sheets at 295 K, with their orbits in a magnetic field, in our DFT code, in which at least one calculation stopped for want of memory: 31 s on 16 vCPUs (AMD EPYC).", "HSE06 Fermi sheets at 295 K, with their orbits in a magnetic field, in our DFT code (8 atoms): 29 s on 16 vCPUs (AMD EPYC 9R45).", "r²SCAN with spin–orbit coupling Fermi sheets at 295 K, with their orbits in a magnetic field, in our DFT code, in which at least one calculation stopped for want of memory: 82 s on 16 vCPUs (AMD EPYC).", "r²SCAN with spin–orbit coupling Fermi sheets at 295 K, with their orbits in a magnetic field, in our DFT code (8 atoms): 45 s on 16 vCPUs (AMD EPYC).", "r²SCAN phonons and their Hall coefficient, in our DFT code (8 atoms): 925 s on 32 vCPUs (Intel Xeon).", "r²SCAN Fermi sheets at 295 K, for the sum over their triangles, in our DFT code, 2 runs (8 atoms): 142 to 145 s each on 16 vCPUs (AMD EPYC, Intel Xeon).", "PBEsol Fermi sheets at 295 K, for the sum over their triangles, in our DFT code (8 atoms): 53 s on 16 vCPUs (Intel Xeon).", "LAK Fermi sheets at 295 K, for the sum over their triangles, in our DFT code (8 atoms): 54 s on 16 vCPUs (Intel Xeon).", "HSE06 Fermi sheets at 295 K, for the sum over their triangles, in our DFT code, 2 runs (8 atoms): 52 to 477 s each on 16 vCPUs (AMD EPYC, Intel Xeon).", "r²SCAN with spin–orbit coupling Fermi sheets at 295 K, for the sum over their triangles, in our DFT code (8 atoms): 128 s on 16 vCPUs (Intel Xeon)."]}